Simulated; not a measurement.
{"formula": "Sb2OS2", "space_group": "P4/nmm", "property": "one free layer's structure and bands, and the energy to peel it off the crystal", "method": {"name": "r²SCAN+rVV10, with HSE06 for the gap that is marked so", "program": "dft", "known_error": "In our tests its exfoliation energies lay within the wide scatter of measurements for three crystals and 35% under the one measurement for a fourth, the gaps of 11 monolayers were on average a fifth narrower than tunnelling spectra give on a substrate (which itself narrows them), and the ionisation energies of three dichalcogenides were within 0.15 eV of the usual values on a substrate, so that with the narrow gaps their affinities came out 0.4 to 0.6 eV too large, while wide-gap BN's ionisation energy was 1.5 eV too small. Those tests were all without HSE06."}, "notes": ["The layer's other figures leave out spin–orbit coupling.", "The layer was relaxed with about 14 Å of vacuum between its images, keeping its symmetry, and wasn't tested for distortions or unstable vibrations. Its cell is converged to about 0.3% by its stress, with any steps made between relaxations in fixed cells.", "The space group and the ground state are the bulk crystal's, as are the sizes of the errors in the later notes, though their warnings about the method hold for the layer too.", "The remaining notes are on the crystal's structure and ground state.", "The ground state's two gaps alone don't show whether spin–orbit coupling has inverted the bands.", "With spin–orbit coupling a gap in r²SCAN+rVV10 is usually too narrow, unless the bands are inverted, so it needn't be nearer the real one than the gap without."], "caution": "Some of these results are doubtful; see the notes after them.", "structure": {"free_layer": {"layer_group_in_its_standard_setting": "p4/nmm", "cell": {"a": 3.83, "b": 3.83, "gamma": 90.0}, "columns": ["element", "x", "y", "height_Å"], "atoms": [["Sb", 0.0, 0.0, -4.92], ["Sb", 0.5, 0.5, -1.22], ["Sb", 0.0, 0.0, 1.22], ["Sb", 0.5, 0.5, 4.92], ["O", 0.0, 0.5, 0.0], ["O", 0.5, 0.0, 0.0], ["S", 0.5, 0.5, -5.169], ["S", 0.0, 0.0, -2.526], ["S", 0.5, 0.5, 2.526], ["S", 0.0, 0.0, 5.169]], "relaxed_in": "r²SCAN+rVV10"}, "bulk_crystal": {"origin_choice": 2, "cell": {"a": 3.836, "c": 13.536}, "sites": [["Sb", "2c", 0.25, 0.25, 0.09], ["Sb", "2c", 0.25, 0.25, 0.6355], ["O", "2a", 0.75, 0.25, 0], ["S", "2c", 0.25, 0.25, 0.3837], ["S", "2c", 0.25, 0.25, 0.8133]], "relaxed_in": "r²SCAN+rVV10", "starting_structure": "a guess, made by putting other elements into another crystal's structure, and relaxing or resizing it with learned potentials"}}, "values": {"exfoliation_energy_meV_per_Å2": 31.6, "exfoliation_energy_meV_per_atom": 46, "layer_band_gap_eV": 0.41, "layer_gap_is_direct": null, "layer_least_direct_gap_eV": 0.49, "layer_least_direct_gap_at": "X", "layer_band_gap_hse06_eV": 0.62, "layer_band_gap_with_spin_orbit_eV": 0.35, "layer_ionisation_energy_eV": 4.55, "layer_electron_affinity_eV": 4.14, "layer_magnetic_order": "none", "layer_thickness_between_outermost_nuclei_Å": 10.34, "layer_strain_when_freed_percent": -0.2, "layer_spacing_in_the_crystal_Å": 13.54, "shortest_contact_between_layers_Å": 3.41}, "ground_state": {"method": "r²SCAN+rVV10", "program": "dft", "energy_above_hull_meV_per_atom": 69, "magnetic_order": "none"}, "notes_on_the_results": {"notes": ["The layer's gap comes out indirect, with its valence top at X and its conduction bottom at Γ, but by under 0.1 eV, too little for the method to settle.", "In HSE06, by the DFT code, at the same positions and without spin–orbit coupling, the layer's gap is 0.62 eV, direct or nearly so. The crystal's gap in HSE06 is 0.47 eV.", "In the DFT code's r²SCAN+rVV10, the layer's gap is 0.35 eV with spin–orbit coupling and 0.41 eV without.", "The shortest contact between the crystal's layers is Sb–S, which may be partly a chemical bond, unlike those in the van der Waals crystals of our tests.", "The remaining notes are on the crystal's structure and ground state.", "The crystal lies 69 meV per atom above another structure of this formula, a measured one (COD 9009342) in space group P-1.", "In r²SCAN+rVV10, a gap as narrow as this crystal's is often half the real one, or less."]}, "run_times": {"this_property": ["r²SCAN+rVV10 single point, 8 runs (10 atoms): from 5 s (49 k-points, cell with vacuum) to 12 s (192 k-points) on 4 vCPUs, summing to 64 s.", "r²SCAN+rVV10 relaxation in a fixed cell, 3 runs (10 atoms, 64 k-points, cell with vacuum, 5 steps): 7 to 8 s each on 16 vCPUs (Intel Xeon), summing to 23 s.", "r²SCAN+rVV10 single point with band energies, 2 runs (10 atoms, 64 k-points, bands at 62 k-points, cell with vacuum): 7 to 9 s each on 16 vCPUs (Intel Xeon).", "r²SCAN+rVV10 single point with band energies, 4 runs (10 atoms, 64 k-points, cell with vacuum): from 7 s (bands at 18 k-points) to 10 s (bands at 21 k-points) on 4 vCPUs (AMD EPYC), summing to 33 s.", "HSE06 single point with band energies, 2 runs (10 atoms, bands at 3 k-points): 20 s (50 k-points) and 26 s (98 k-points) on 16 vCPUs (Intel Xeon).", "r²SCAN+rVV10+SOC single point with band energies (10 atoms, 49 k-points, bands at 11 k-points, cell with vacuum): 16 s on 16 vCPUs (Intel Xeon).", "Together these used 33 vCPU-minutes."]}}